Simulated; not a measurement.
{"formula": "InGa2AlS6", "space_group": "C2/c", "property": "Seebeck coefficient against doping and temperature", "of": {"carriers": "electrons"}, "method": {"name": "Boltzmann equation at a constant relaxation time, on r²SCAN's bands with spin–orbit coupling", "program": "The DFT code and BoltzTraP2 26.3.1", "known_error": "In our only tests with gaps over 1 eV in r²SCAN, on three oxides and TiCoSb, whose gaps reach 2.2 eV, it fell short of all 14 measured coefficients, typically by a third."}, "notes": ["BoltzTraP2 interpolated the bands from 376 k-points that symmetry leaves distinct, and misses further points near the edges by about 2 meV.", "Each mass is that of one parabolic band with as many electrons and the same conductivity or Seebeck coefficient.", "The values without an axis are for grains of all orientations side by side. In so low a symmetry the axes are the conductivity's principal ones, which are found anew at each doping and temperature.", "While one sign of carrier conducts, the coefficient depends on how the relaxation time changes with energy, and not on its length. The second set of values has scattering in proportion to the density of states, which in doped crystals missed measurements by more, nearly always falling short, and sometimes had the wrong sign.", "Doping only moves the Fermi level in the static crystal's bands, which is crude at 10²¹ per cm³. Phonon drag and polarons are left out, and whether the crystal can be so doped or so heated isn't calculated.", "The remaining notes are on the crystal's structure and ground state.", "The gap in r²SCAN is typically 20 to 30% too narrow, by our tests."], "caution": "Some of these results are doubtful; see the notes after them.", "values": {"net_doping_per_cm3": [1e+18, 1e+19, 1e+20, 1e+21], "seebeck_coefficient_microvolt_per_K": {"300 K": [-340, -181, -83, -34], "600 K": [-497, -309, -161, -60], "900 K": [-588, -393, -219, -78]}, "seebeck_coefficient_with_scattering_by_density_of_states_microvolt_per_K": {"300 K": [-234, -69, -23, -2], "600 K": [-361, -176, -54, -7], "900 K": [-448, -255, -97, -13]}, "seebeck_coefficient_by_axis_microvolt_per_K": {"best conducting": {"300 K": [-336, -177, -84, -41], "600 K": [-504, -314, -158, -70], "900 K": [-585, -389, -211, -89]}, "second": {"300 K": [-352, -193, -81, -27], "600 K": [-493, -306, -162, -50], "900 K": [-590, -395, -223, -68]}, "third": {"300 K": [-331, -172, -84, -34], "600 K": [-493, -306, -166, -58], "900 K": [-590, -395, -223, -76]}}, "conductivity_over_relaxation_time_1e18_per_ohm_m_s": {"300 K": [0.11, 1.0, 7.5, 51], "600 K": [0.085, 0.82, 7.0, 47], "900 K": [0.069, 0.68, 6.2, 43]}, "conductivity_over_relaxation_time_by_axis_1e18_per_ohm_m_s": {"best conducting": {"300 K": [0.12, 1.1, 8.9, 55], "600 K": [0.094, 0.92, 8.1, 52], "900 K": [0.077, 0.76, 6.9, 48]}, "second": {"300 K": [0.12, 1.1, 7.7, 52], "600 K": [0.09, 0.86, 7.2, 48], "900 K": [0.072, 0.71, 6.4, 43]}, "third": {"300 K": [0.1, 0.88, 6.0, 46], "600 K": [0.072, 0.69, 5.7, 42], "900 K": [0.058, 0.57, 5.2, 37]}}, "undoped_seebeck_coefficient_microvolt_per_K": {"900 K": -721}, "undoped_seebeck_coefficient_with_scattering_by_density_of_states_microvolt_per_K": {"900 K": -931}, "undoped_seebeck_coefficient_by_axis_microvolt_per_K": {"best conducting": {"900 K": -422}, "second": {"900 K": -934}, "third": {"900 K": -908}}, "undoped_conductivity_over_relaxation_time_1e18_per_ohm_m_s": {"900 K": 0.00024}, "undoped_conductivity_over_relaxation_time_by_axis_1e18_per_ohm_m_s": {"best conducting": {"900 K": 0.00029}, "second": {"900 K": 0.00024}, "third": {"900 K": 0.00019}}, "undoped_carriers_of_each_sign_per_cm3": {"900 K": 3000000000000000.0}, "fermi_level_above_the_conduction_band_bottom_eV": {"300 K": [-0.03, 0.05, 0.17, 0.42], "600 K": [-0.14, -0.02, 0.14, 0.4], "900 K": [-0.29, -0.11, 0.09, 0.38]}, "conductivity_mass_in_electron_masses": {"300 K": [0.25, 0.28, 0.37, 0.56], "600 K": [0.33, 0.34, 0.4, 0.6], "900 K": [0.41, 0.41, 0.46, 0.66]}, "seebeck_mass_in_electron_masses": {"300 K": [0.3, 0.38, 0.62, 1.1], "600 K": [0.51, 0.55, 0.73, 1.0], "900 K": [0.69, 0.71, 0.81, 0.91]}, "highest_power_factor_over_relaxation_time_1e10_W_per_m_K2_s": {"300 K": 7.7, "600 K": 24, "900 K": 38}, "doping_at_that_power_factor_per_cm3": {"300 K": 4e+20, "600 K": 4e+20, "900 K": 4e+20}, "seebeck_coefficient_at_that_power_factor_microvolt_per_K": {"300 K": -57, "600 K": -101, "900 K": -138}, "with_a_coefficient_of_at_least_100_microvolt_per_K": {"highest_power_factor_over_relaxation_time_1e10_W_per_m_K2_s": {"300 K": 4.8}, "doping_at_that_power_factor_per_cm3": {"300 K": 6e+19}, "seebeck_coefficient_at_that_power_factor_microvolt_per_K": {"300 K": -100}}, "gap_of_these_bands_eV": 1.75}, "structure": {"cell": {"a": 11.957, "b": 10.953, "c": 6.369, "beta": 102.04}, "sites": [["In", "4e", 0, 0.2326, 0.25], ["Ga", "8f", 0.192, 0.0935, 0.8027], ["Al", "4e", 0, 0.5976, 0.25], ["S", "8f", 0.1085, 0.4213, 0.1141], ["S", "8f", 0.1273, 0.2663, 0.6228], ["S", "8f", 0.1314, 0.0768, 0.1133]], "relaxed_in": "r²SCAN", "starting_structure": "a calculated one from the Alexandria database"}, "ground_state": {"method": "r²SCAN", "program": "dft", "energy_above_hull_meV_per_atom": 43, "magnetic_order": "none"}, "notes_on_the_results": {"notes": ["The bands have a gap of 1.75 eV, against a gap of 1.75 eV without spin–orbit coupling.", "Within 0.3 eV of their bottom, the conduction bands have minima at Γ (one valley), at the zone-boundary point k = (1, 0, 0) (one valley, 0.07 eV higher) and at the zone-boundary point k = (0.5, 0.5, −0.5) (2 valleys, 0.22 eV higher). Here k is in the reciprocal axes of the conventional cell. Valleys with a barrier of under 15 meV between them count as one.", "The undoped values hang on the gap, and the coefficient above all on the assumption that electrons and holes have the same relaxation time. At 900 K they hold only for a perfect crystal, since a real one's defects can outnumber so few carriers. At 900 K the coefficient can be tens of μV/K off, since the sums count no state over 18 kT from the Fermi level. At 300 and 600 K the gap is too wide for the sums to give them.", "The highest power factor is sought among the dopings of 10¹⁷ to 10²¹ per cm³ that give the coefficient the carriers' own sign, and leave the Fermi level within 0.5 eV of the gap. At 300 K its coefficient is under 100 μV/K in size, so the carriers' own conduction of heat would leave a poor thermoelectric."]}, "run_times": {"this_property": ["r²SCAN+SOC single point with band energies, 3 runs (20 atoms, 30 k-points): from 70 s (bands at 34 k-points) to 2.5 min (bands at 191 k-points) on 16 vCPUs (Intel Xeon), summing to 5.9 min.", "BoltzTraP2, band interpolation and Boltzmann transport (20 atoms, 12 bands, 376 irreducible k-points): 2 s on 4 vCPUs (AMD EPYC).", "BoltzTraP2, band interpolation and search for valleys (20 atoms, 12 bands, 376 irreducible k-points): 2 s on 4 vCPUs (AMD EPYC).", "Together these used 94 vCPU-minutes."]}}